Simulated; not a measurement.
{"material": "amorphous SiO₂/largely crystalline HfO₂ with an oxide layer of 50% B and 50% Y", "family": "dipole layers between amorphous silica and largely crystalline hafnia", "design": {"dopant": "B", "codopant": "Y", "share": 50}, "added_cations_1e14_per_cm2": {"B": 3.63, "Y": 3.63}, "method": "Learned potentials made this structure. NEP89 quenched the two films, and PET-MAD relaxed them, and then, with every mass set to 25 u, melted the middle of the stack at 5000 K, held it at 3200 K for 4.5 ps, cooled it to 1400 K in 9 ps and then to 100 K, and relaxed it. r²SCAN at 500 eV (PAW, Γ point, dipole correction) then relaxed it for up to 12 steps, towards 0.12 eV/Å. Atoms tagged 0 stayed where the potentials put them, and those tagged 2 moved as one body. The undoped stacks' and crystalline oxides' values were calculated beforehand in the DFT code, with the same PAW files. A threshold shift is the vacuum step of a blank, which is the same stack with a layer of HfO₂, less this stack's.", "check_against_measurements": "This method missed its check: for six elements, differences between mean shifts were 0.32 V off, where 0.25 was allowed and predicting no change gives 0.44. That supports a large change's direction, and not its size. The other quantities are unchecked. No measured shift was compared for B. Measured with Y alone, in other stacks: −0.14 V for 0.1 nm of its oxide, and −0.22 V for 0.7 nm (Zheng et al., IEEE Transactions on Electron Devices, 2022).", "limits": "There is no silicon channel, gate metal or fixed charge, and the layer was put at the interface by hand. The potentials have no explicit long-range electrostatics. PET-MAD's energies favour large dipoles more than r²SCAN's do, so it probably exaggerates differences between layers. The slab's free faces can set its gap. The melt's height is fixed by an assumed volume for each oxide, which the added thickness mostly repeats.", "note": "This is one small glass. Its step scatters from glass to glass by 0.6 to 1.2 V, depending on the layer, so only the mean of many is a prediction. A state's shares are as the DFT code divides it among the atoms, and another division would give other shares.", "zero_of_the_shifts": "The blank only adds HfO₂ to HfO₂, which should shift nothing, yet its vacuum step lies 0.26 ± 0.05 V from that of the stack with no layer, for an unknown cause. So the zero of these shifts is unsure by about that much, and those from the blank were mostly more negative than the measured ones. This layer's mean shift is negative from the blank and positive from the stack with no layer, so the calculation doesn't show which way it moves a threshold.", "threshold_shift_of_all_cells_V": {"mean": -0.194, "standard_error": 0.08, "cells": 128, "mean_from_the_stack_with_no_layer": 0.071}, "r2SCAN": {"vacuum_step_hafnia_less_silica_eV": -0.94, "slab_gap_eV": 4.322, "highest_filled_state_shares": {"Si": 0.0, "O": 0.96, "Hf": 0.04, "B": 0.0, "Y": 0.0}, "lowest_empty_state_shares": {"Si": 0.05, "O": 0.56, "Hf": 0.29, "B": 0.03, "Y": 0.07}, "threshold_shift_V": -0.993, "largest_force_left_eV_per_angstrom": 0.079, "dopants": {"B": {"effective_coordination_number": 2.94, "oxygen_bond_angstrom": 1.366, "share_of_its_oxygens_on_Si": 0.27, "share_of_its_oxygens_on_Hf": 0.64}, "Y": {"effective_coordination_number": 5.31, "oxygen_bond_angstrom": 2.264, "share_of_its_oxygens_on_Si": 0.58, "share_of_its_oxygens_on_Hf": 0.47}}, "Si_O_Si_bridges": 41, "oxygens_on_one_Si": 14, "O_O_bonds": 0}, "structure_from_the_learned_potentials": {"cell_angstrom": [10.5, 10.5, 29.0], "elements": "Si O O O O Si Si O O O Si O Si O O Si Si O Si Si O O O O O O O Si O O Si O O O O O O O Si O Si Si O O Si O Si O O O O Si O O O O Si O O O Si O O Si O O Si O O Si Si Si O Hf Hf O O O O O O O O Hf O Hf O O O O O Hf O Hf O Hf O O O O O Hf Hf O O Hf Hf O O O O O Hf Hf O O O O Hf Hf O O O O Hf Hf O O O O Hf Hf O O Hf Hf O Hf Hf O O O Hf O O O B O O O Y O O O B B O Y Y O O O B Y", "tags": "00000101101101110010101010110010110000110110010101101101111000011010010022122212111111222121212112212111221211122211112212211211122222211221221111111111111111111111", "positions_angstrom": [[2.89, 8.423, 5.88], [7.888, 6.806, 6.229], [8.286, 2.009, 7.207], [9.665, 8.575, 5.732], [4.387, 8.602, 5.305], [10.498, 1.786, 12.935], [6.776, 9.222, 8.762], [4.153, 3.347, 9.831], [4.495, 4.906, 12.381], [8.072, 8.752, 7.898], [1.191, 7.13, 11.138], [0.064, 6.109, 10.556], [1.938, 3.24, 6.948], [9.313, 2.459, 13.783], [7.823, 0.601, 12.212], [9.048, 6.25, 9.927], [1.843, 8.073, 8.422], [3.144, 2.26, 6.468], [10.122, 9.455, 12.208], [1.388, 6.0, 6.422], [6.183, 2.122, 10.668], [4.971, 0.527, 5.715], [6.545, 7.5, 12.438], [1.742, 9.541, 5.523], [7.675, 5.737, 10.722], [8.966, 5.626, 8.417], [8.69, 7.812, 10.369], [0.998, 7.258, 16.862], [0.643, 9.047, 7.88], [0.4, 2.81, 6.643], [0.416, 1.076, 10.192], [2.182, 4.626, 6.185], [5.458, 10.322, 11.853], [1.17, 6.638, 15.375], [7.006, 9.18, 5.47], [5.868, 2.868, 6.16], [1.496, 6.551, 7.954], [10.315, 5.756, 6.125], [7.172, 7.33, 10.953], [7.095, 10.485, 9.692], [8.16, 8.385, 6.304], [8.17, 1.803, 14.738], [6.619, 2.102, 14.388], [10.125, 0.452, 6.253], [8.85, 5.644, 6.793], [2.015, 1.487, 10.139], [0.329, 9.528, 6.343], [1.937, 8.001, 10.003], [4.987, 1.571, 8.219], [2.161, 3.907, 11.227], [2.316, 6.372, 12.036], [9.874, 1.693, 7.224], [10.454, 10.111, 10.738], [8.529, 0.238, 15.001], [2.157, 7.042, 5.445], [8.889, 8.788, 12.922], [6.684, 0.665, 11.118], [10.355, 2.084, 11.364], [0.718, 8.199, 12.288], [5.635, 9.435, 7.635], [4.702, 1.822, 6.626], [6.578, 3.609, 8.521], [3.113, 8.473, 7.498], [2.929, 4.863, 12.276], [0.185, 0.163, 13.247], [1.97, 3.516, 8.532], [2.582, 3.016, 9.935], [10.328, 1.296, 8.709], [8.047, 4.34, 6.329], [5.512, 2.67, 9.317], [7.188, 3.207, 7.051], [5.518, 9.542, 6.022], [3.566, 2.153, 21.867], [0.066, 0.683, 23.26], [3.652, 4.52, 19.588], [7.062, 2.152, 21.872], [5.311, 4.64, 23.637], [5.317, 7.081, 23.688], [5.442, 0.75, 19.59], [5.318, 9.89, 23.633], [0.177, 6.418, 18.012], [7.628, 6.018, 17.67], [8.633, 8.673, 20.006], [3.65, 10.479, 19.613], [6.844, 3.454, 17.956], [0.358, 5.13, 19.663], [0.063, 4.681, 21.68], [0.06, 7.404, 21.875], [0.071, 9.932, 21.676], [8.213, 0.709, 18.738], [1.818, 9.887, 23.631], [4.179, 10.257, 16.052], [3.563, 4.681, 21.682], [2.948, 5.354, 15.837], [0.064, 2.155, 21.874], [7.022, 4.744, 19.507], [2.293, 8.803, 19.944], [3.564, 7.402, 21.877], [8.812, 4.64, 23.636], [8.524, 3.401, 19.961], [7.068, 7.4, 21.869], [1.584, 2.722, 17.779], [8.924, 7.488, 18.495], [3.962, 9.364, 17.857], [1.818, 1.828, 23.684], [3.567, 0.682, 23.258], [6.006, 3.072, 16.092], [8.81, 7.085, 23.695], [8.905, 5.977, 19.801], [6.115, 9.518, 15.946], [4.615, 9.763, 13.982], [3.57, 9.927, 21.677], [7.064, 5.934, 23.264], [8.812, 3.27, 22.162], [5.358, 3.598, 20.097], [1.706, 3.482, 15.729], [3.025, 4.282, 17.658], [2.583, 1.276, 18.607], [7.063, 0.685, 23.263], [8.814, 8.52, 22.16], [7.252, 8.636, 17.835], [1.812, 4.637, 23.636], [8.818, 9.893, 23.628], [3.913, 6.805, 14.704], [8.774, 2.436, 18.12], [1.813, 8.518, 22.16], [2.251, 9.815, 15.425], [4.638, 1.609, 16.363], [1.781, 3.51, 19.939], [5.312, 1.833, 23.69], [5.313, 3.272, 22.162], [5.317, 8.518, 22.161], [1.808, 7.079, 23.69], [7.064, 9.93, 21.679], [0.059, 5.933, 23.265], [6.935, 9.972, 19.568], [1.367, 2.334, 13.626], [1.815, 3.27, 22.16], [3.561, 5.932, 23.267], [4.963, 5.997, 19.132], [8.812, 1.833, 23.689], [7.065, 4.678, 21.681], [3.573, 7.573, 19.078], [10.441, 8.53, 16.96], [2.22, 6.065, 19.743], [8.202, 2.57, 16.168], [1.735, 3.384, 14.383], [4.634, 4.371, 15.394], [2.306, 4.516, 13.803], [2.601, 7.087, 17.27], [0.114, 10.382, 15.787], [6.25, 8.025, 9.788], [0.069, 1.474, 17.174], [6.992, 7.367, 15.801], [7.257, 6.07, 16.355], [6.758, 8.528, 16.572], [5.182, 8.649, 20.027], [5.677, 5.879, 13.858], [7.049, 9.6, 13.643], [10.42, 3.791, 18.22], [3.222, 9.404, 12.132], [7.06, 5.053, 15.511], [4.355, 9.883, 12.596], [2.543, 8.255, 13.833]]}, "structure_after_r2SCAN": {"cell_angstrom": [10.5, 10.5, 29.0], "elements": "Si O O O O Si Si O O O Si O Si O O Si Si O Si Si O O O O O O O Si O O Si O O O O O O O Si O Si Si O O Si O Si O O O O Si O O O O Si O O O Si O O Si O O Si O O Si Si Si O Hf Hf O O O O O O O O Hf O Hf O O O O O Hf O Hf O Hf O O O O O Hf Hf O O Hf Hf O O O O O Hf Hf O O O O Hf Hf O O O O Hf Hf O O O O Hf Hf O O Hf Hf O Hf Hf O O O Hf O O O B O O O Y O O O B B O Y Y O O O B Y", "tags": "00000101101101110010101010110010110000110110010101101101111000011010010022122212111111222121212112212111221211122211112212211211122222211221221111111111111111111111", "positions_angstrom": [[2.89, 8.423, 5.88], [7.888, 6.806, 6.229], [8.286, 2.009, 7.207], [9.665, 8.575, 5.732], [4.387, 8.602, 5.305], [10.617, 1.835, 12.884], [6.776, 9.222, 8.762], [4.171, 3.358, 9.812], [4.579, 4.945, 12.257], [8.072, 8.752, 7.898], [1.227, 7.15, 11.136], [0.094, 6.125, 10.567], [1.938, 3.24, 6.948], [9.434, 2.529, 13.708], [7.913, 0.636, 12.156], [9.086, 6.261, 9.921], [1.843, 8.073, 8.422], [3.144, 2.26, 6.468], [10.202, 9.488, 12.198], [1.388, 6.0, 6.422], [6.214, 2.134, 10.651], [4.971, 0.527, 5.715], [6.624, 7.571, 12.407], [1.742, 9.541, 5.523], [7.722, 5.758, 10.733], [8.966, 5.626, 8.417], [8.729, 7.831, 10.328], [1.18, 7.378, 16.748], [0.643, 9.047, 7.88], [0.4, 2.81, 6.643], [0.466, 1.08, 10.164], [2.182, 4.626, 6.185], [5.554, 10.335, 11.808], [1.341, 6.745, 15.261], [7.006, 9.18, 5.47], [5.868, 2.868, 6.16], [1.496, 6.551, 7.954], [10.315, 5.756, 6.125], [7.221, 7.353, 10.924], [7.134, 10.499, 9.653], [8.16, 8.385, 6.304], [8.279, 1.88, 14.652], [6.741, 2.223, 14.294], [10.125, 0.452, 6.253], [8.85, 5.644, 6.793], [2.068, 1.477, 10.104], [0.329, 9.528, 6.343], [1.954, 8.024, 9.996], [4.987, 1.571, 8.219], [2.197, 3.927, 11.202], [2.384, 6.404, 11.986], [9.874, 1.693, 7.224], [10.513, 10.121, 10.718], [8.632, 0.322, 14.932], [2.157, 7.042, 5.445], [8.974, 8.823, 12.913], [6.759, 0.69, 11.08], [10.434, 2.117, 11.315], [0.793, 8.229, 12.286], [5.635, 9.435, 7.635], [4.702, 1.822, 6.626], [6.578, 3.609, 8.521], [3.113, 8.473, 7.498], [3.012, 4.905, 12.199], [0.289, 0.212, 13.199], [1.97, 3.516, 8.532], [2.607, 3.02, 9.92], [10.328, 1.296, 8.709], [8.047, 4.34, 6.329], [5.522, 2.669, 9.311], [7.188, 3.207, 7.051], [5.518, 9.542, 6.022], [3.788, 2.331, 21.746], [0.287, 0.86, 23.139], [3.862, 4.677, 19.473], [7.283, 2.33, 21.751], [5.533, 4.818, 23.516], [5.538, 7.259, 23.567], [5.659, 0.904, 19.438], [5.539, 10.067, 23.512], [0.373, 6.536, 17.892], [7.797, 6.17, 17.564], [8.851, 8.829, 19.878], [3.878, 10.623, 19.507], [7.039, 3.599, 17.85], [0.556, 5.278, 19.546], [0.284, 4.858, 21.559], [0.282, 7.582, 21.754], [0.293, 10.11, 21.555], [8.415, 0.857, 18.613], [2.04, 10.065, 23.51], [4.3, 10.387, 15.967], [3.785, 4.859, 21.561], [3.108, 5.435, 15.735], [0.286, 2.333, 21.753], [7.232, 4.892, 19.389], [2.502, 8.957, 19.841], [3.786, 7.58, 21.756], [9.034, 4.818, 23.515], [8.736, 3.56, 19.839], [7.29, 7.578, 21.748], [1.782, 2.843, 17.704], [9.122, 7.635, 18.376], [4.13, 9.486, 17.748], [2.04, 2.006, 23.563], [3.788, 0.86, 23.138], [6.165, 3.188, 16.019], [9.032, 7.262, 23.574], [9.115, 6.135, 19.684], [6.229, 9.634, 15.867], [4.691, 9.832, 13.919], [3.792, 10.104, 21.556], [7.286, 6.112, 23.143], [9.034, 3.448, 22.041], [5.57, 3.769, 19.982], [1.871, 3.55, 15.659], [3.228, 4.398, 17.543], [2.782, 1.386, 18.493], [7.285, 0.862, 23.142], [9.035, 8.698, 22.039], [7.457, 8.796, 17.715], [2.033, 4.814, 23.515], [9.04, 10.071, 23.507], [4.06, 6.865, 14.569], [8.976, 2.583, 18.007], [2.035, 8.696, 22.039], [2.368, 9.91, 15.363], [4.786, 1.73, 16.278], [1.999, 3.655, 19.822], [5.534, 2.011, 23.569], [5.535, 3.45, 22.041], [5.539, 8.696, 22.04], [2.03, 7.257, 23.569], [7.286, 10.108, 21.558], [0.281, 6.11, 23.144], [7.147, 10.121, 19.452], [1.483, 2.372, 13.586], [2.037, 3.448, 22.039], [3.783, 6.11, 23.146], [5.151, 6.152, 18.978], [9.034, 2.011, 23.568], [7.287, 4.856, 21.56], [3.762, 7.721, 18.966], [10.61, 8.639, 16.851], [2.422, 6.212, 19.624], [8.341, 2.664, 16.068], [1.872, 3.435, 14.318], [4.781, 4.451, 15.276], [2.426, 4.565, 13.73], [2.78, 7.221, 17.146], [0.245, 10.506, 15.728], [6.267, 8.027, 9.78], [0.252, 1.611, 17.086], [7.156, 7.51, 15.698], [7.406, 6.214, 16.254], [6.92, 8.664, 16.478], [5.392, 8.817, 19.9], [5.798, 5.894, 13.734], [7.131, 9.641, 13.607], [10.624, 3.931, 18.114], [3.298, 9.472, 12.06], [7.19, 5.182, 15.428], [4.436, 9.929, 12.534], [2.656, 8.33, 13.788]]}, "run_times": ["melt and quench of 2 cells with the learned potential PET-MAD, 64 runs (164 atoms): 2,114 to 5,485 s each on 4 vCPUs (AMD EPYC, Intel Xeon).", "r²SCAN relaxation, 128 runs (164 atoms): 118 to 1,173 s each on 16 vCPUs (AMD EPYC, Intel Xeon).", "HSE06 single point, 4 runs (164 atoms): 602 to 1,145 s each on 16 vCPUs (Intel Xeon)."]}